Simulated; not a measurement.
{"formula": "Cu4O(PO4)2", "space_group": "Pnma", "property": "lattice thermal conductivity", "of": {"temperature_K": 600}, "method": {"name": "the phonons' Boltzmann equation with three-phonon, four-phonon and isotope scattering but none by spins, and wave-like tunnelling between branches, on forces from r²SCAN", "program": "The DFT code, phono3py 4.13 and FourPhonon 1.3, with our own scripts for the force constants", "known_error": "In our tests near 300 K, some in PBEsol, crystals that were too anharmonic for this method or had imaginary modes came out at 0.3 to 4 times the measured value."}, "notes": ["The crystal is taken as perfectly ordered, and any mixing of its elements on one kind of site, as in a solid solution, would usually lower the conductivity, and greatly if their masses differ widely.", "An element's sites are numbered in the order in which the structure lists them.", "Wavevectors q are in the reciprocal axes of the conventional cell.", "The remaining notes are on the crystal's structure and ground state.", "r²SCAN can choose the wrong magnetic order, or give one to a crystal that really has none."], "caution": "Some of these results are doubtful; see the notes after them.", "values": {"conductivity_W_per_m_K": null}, "structure": {"cell": {"a": 8.083, "b": 6.243, "c": 13.493}, "sites": [["Cu", "4c", 0.0688, 0.25, 0.0876], ["Cu", "4c", 0.357, 0.25, 0.9454], ["Cu", "8d", 0.1454, 0.0051, 0.6575], ["P", "4c", 0.1554, 0.25, 0.4175], ["P", "4c", 0.4984, 0.25, 0.6571], ["O", "4c", 0.0909, 0.25, 0.5266], ["O", "4c", 0.0986, 0.25, 0.7439], ["O", "4c", 0.121, 0.25, 0.9296], ["O", "4c", 0.3009, 0.25, 0.0898], ["O", "4c", 0.3405, 0.25, 0.4182], ["O", "8d", 0.0913, 0.0452, 0.3643], ["O", "8d", 0.1106, 0.5484, 0.152]], "relaxed_in": "r²SCAN", "starting_structure": "a calculated one from the Materials Project"}, "ground_state": {"method": "r²SCAN", "program": "dft", "energy_above_hull_meV_per_atom": 7, "magnetic_order": "ferrimagnetic"}, "notes_on_the_results": {"notes": ["The conductivity isn't settled, since at 600 K the calculated widths of its phonons are on average 14.7% of their frequencies, and we trust this perturbation theory only up to 8%. Without four-phonon scattering, whose calculated rates are unsure once they are so high, the mean width would be 8.6%. The fitted force constants give no imaginary phonon.", "The solution itself came to 1.01 W/(m K), as a mean over directions. That and the figures below may be far off, and count as no values. In our tests, crystals that were too anharmonic mostly came out at 0.4 to 0.9 times their measured conductivities, but CuI at 4 times. The force constants were fitted to the forces in 36 randomly displaced supercells, with Born charges found by perturbation theory with PBEsol+U, on the crystal as relaxed in that, with a U of 7 eV on Cu.", "By direction, the solution came to 1.39 W/(m K) along a, 0.91 along b and 0.74 along c.", "The forces are those of the ferrimagnetic state that was calculated, at 0 K. Its spins then have less symmetry than the crystal, so the fit averages the force constants over their domains, and misses the harmonic forces by 0.4%. Heat that the spins carry is left out, and so is their scattering of phonons. That scattering would lower the lattice's part, above all where the spins are disordered. In our test at 300 K, MnF₂, MnO and MnTe, and NiO and Fe₂O₃ with a U, came out at 0.7 to 1.4 times their measured conductivities, but Cr₂O₃ at 3.4 times.", "The heat capacity is 3.23 MJ/(m³ K). In displacements as large as classical thermal motion's, the cubic forces are 21% of the harmonic ones. The strongest bonds set that figure, which says little of a loosely held atom. Over all the modes, most of which carry little heat, the phonons' widths are on average 14.7% of their frequencies, and would be 8.6% without four-phonon scattering. Four-phonon collisions make 37% of the scattering of those that carry the heat.", "Half of the heat is carried by phonons below 44 cm⁻¹, and nine tenths below 549, in a spectrum that reaches 1240 and whose widest gap runs from 641 to 922. Half is carried by free paths of over 4.2 nm, in modes that hold 0.32% of the heat capacity. Half is carried by phonons that are faster than 2.4 km/s, and half by those that live longer than 1.5 ps. These medians follow whichever modes still carry the heat, so more scattering can raise them.", "By frequency, in steps of 100 cm⁻¹ from zero, the shares of the heat are 71, 10, 6, 1, 2, 3 and 3%, with 4% above 700. By branch, counted from the lowest at each wavevector, the first 6 carry 24, 27, 6, 7, 1 and 1%, and the other 174 together 34%.", "These are the 8 modes with the largest shares of the heat on this mesh of 75 wavevectors, each with its number of equivalent wavevectors, its frequency, speed and lifetime, and their joint share: branch 2 at q = (0, 0, 1/3), ×2, 24 cm⁻¹, 2.8 km/s, 12 ps, 8.9%; branch 2 at q = (0, 1/5, 0), ×2, 39 cm⁻¹, 3.5 km/s, 4.4 ps, 7.0%; branch 2 at q = (1/5, 0, 0), ×2, 30 cm⁻¹, 3.6 km/s, 5.7 ps, 6.5%; branch 1 at q = (0, 1/5, 0), ×2, 24 cm⁻¹, 2.4 km/s, 6.5 ps, 4.8%; branch 4 at q = (0, 0, 1/3), ×2, 41 cm⁻¹, 4.3 km/s, 2.7 ps, 4.7%; branch 1 at q = (0, 0, 1/3), ×2, 20 cm⁻¹, 2.3 km/s, 7.4 ps, 3.8%; branch 3 at q = (0, 1/5, 1/3), ×4, 45 cm⁻¹, 3.0 km/s, 2.1 ps, 3.7%; branch 1 at q = (1/5, 1/5, 1/3), ×8, 39 cm⁻¹, 2.4 km/s, 1.8 ps, 3.3%. The modes nearest Γ also stand for the longer waves that the mesh misses, so their shares, and those of the lowest frequencies, depend on the mesh. The four-phonon rates are sampled at random, so the lifetime and share of a mode that is scattered mostly that way can be far off.", "It would be 22% higher without four-phonon scattering, 1% higher with one isotope of each element, and the same by relaxation times, which treat every collision as resisting the flow. Tunnelling between modes gives 71% of it, or 0.72 W/(m K), which is left out of the shares of the heat above. Our own correction for the longest sound waves, which phono3py's mesh samples poorly, gives 6% of the conductivity. In grains of 100 nm, whose walls scatter every phonon, it is 0.99 W/(m K), or 98% as much. That includes 0.72 W/(m K) of tunnelling, which was calculated again with the walls' scattering added to the modes' widths. Of the heat in those grains, tunnelling aside, half is carried below 45 cm⁻¹ and nine tenths below 570, and the lowest three branches carry 53%. With tunnelling, the conductivity within such a grain is 1.37 W/(m K) along a, 0.88 along b and 0.70 along c. Tunnelling isn't calculated again for the mean values without four-phonon scattering and with one isotope of each element, but is held at 0.72 W/(m K).", "By the fitted force constants, the lowest optical mode at Γ is 44 cm⁻¹, moving the atoms mostly along b, with 75% of its kinetic energy on Cu (33% on Cu2 and 27% on Cu3) and 18% on O; and the lowest mode of the waves that double the cell, at q = (0, 0, 1/2), is 29 cm⁻¹, moving the atoms mostly along b, with 58% of its kinetic energy on Cu (26% on Cu3 and 18% on Cu2), 29% on O and 13% on P. Under 40 cm⁻¹ the fit can be off by tens of cm⁻¹, and can hide a weak instability. A mode can be low because its atoms are heavy, so these shares needn't show which atom is held most loosely.", "At 600 K its phonons are strongly damped. Heat then also shifts their frequencies, which is left out, and can change the value by a third or more.", "A separate calculation of its harmonic spectrum, by frozen waves, found no imaginary mode at its own wavevectors.", "The remaining notes are on the crystal's structure and ground state.", "Its opposed Cu moments are equal, as in an antiferromagnet, and it counts as ferrimagnetic only because the cell that was calculated lacks the symmetry that relates their sites in the structure that is given.", "In its magnetic order, a distortion shifts atoms by up to 0.04 Å, which is averaged out in the structure that is given.", "Without a U, the gap in r²SCAN of a compound with moments on an open d shell can be several times too narrow."]}, "run_times": {"this_property": ["Drawing of randomly displaced supercells: 7 s on 4 vCPUs (AMD EPYC).", "r²SCAN single point, 40 runs (spin-polarised): from 39 s (180 atoms, 3 k-points) to 4.8 min (240 atoms, 4 k-points) on 16 vCPUs, summing to 98 min.", "PBEsol+U single point, 3 runs (60 atoms, spin-polarised): from 20 s (18 k-points) to 3.0 min (60 k-points) on 16 vCPUs, summing to 3.7 min.", "PBEsol+U search for the lowest filling of the orbitals (60 atoms, 4 k-points, spin-polarised, light settings): 3.5 min on 4 vCPUs (Intel Xeon).", "PBEsol+U relaxation (60 atoms, 18 k-points, spin-polarised, 7 steps): 3.6 min on 16 vCPUs (Intel Xeon).", "PBEsol+U single point with band energies, 3 runs (60 atoms, 60 k-points, spin-polarised): from 99 s (bands at 30 k-points) to 5.2 min (bands at 65 k-points) on 16 vCPUs, summing to 11 min.", "PBEsol+U DFPT permittivity and Born charges with their ground state (60 atoms, 24 k-points, further k-points of its own for the field's response, spin-polarised): 6.3 min on 16 vCPUs (AMD EPYC).", "phono3py and FourPhonon, phonon Boltzmann transport with three-phonon scattering and randomly sampled four-phonon processes, after a fit of force constants to given forces (60 atoms, 75 three-phonon q-points): 22 min on 16 vCPUs (AMD EPYC).", "Together these used 39 vCPU-hours."]}}